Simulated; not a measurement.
{"formula": "Ga5As3S3", "space_group": "Pmm2", "property": "large polarons", "method": {"name": "r²SCAN, by Fröhlich's model and Feynman's solution of it, from the band masses, the Born charges and the vibrations at Γ", "program": "dft", "known_error": "In our tests on six simple semiconductors and halides, the electrons' coupling lay within 20% of the value that follows from measurements in five (listed by Devreese, arXiv:cond-mat/0004497) and was half of it in CuCl (whose measured phonon we took from memory), and holes, edges of d or f bands and compounds of Pb, Bi or Po weren't tested."}, "notes": ["Spin–orbit coupling is left out. Where an edge is made of the levels of As, other than s levels, it can change that carrier's mass severalfold, and the other values change with the mass.", "Masses are in electron masses, at the polar phonons' energy from each band edge, and α is the Fröhlich coupling. The model leaves out short-range forces, which can trap a carrier whatever its α.", "Here k is in the reciprocal vectors of the cell that is given.", "The remaining notes are on the crystal's structure and ground state.", "The gap in r²SCAN is typically 20 to 30% too narrow, by our tests."], "caution": "Some of these results are doubtful; see the notes after them.", "values": {"electron_frohlich_coupling": 0.298, "electron_polaron_binding_meV": 9.8, "electron_polaron_mass_m_e": 0.16, "hole_frohlich_coupling": 0.483, "hole_polaron_binding_meV": 17, "hole_polaron_mass_m_e": 0.35, "mean_longitudinal_polar_phonon_meV": 33}, "structure": {"cell": {"a": 3.884, "b": 11.606, "c": 5.577}, "sites": [["Ga", "1a", 0, 0, 0], ["Ga", "2g", 0, 0.3454, 0.0274], ["Ga", "2h", 0.5, 0.1748, 0.5042], ["As", "1c", 0.5, 0, 0.2597], ["As", "2g", 0, 0.1767, 0.7627], ["S", "1b", 0, 0.5, 0.7964], ["S", "2h", 0.5, 0.3401, 0.2738]], "relaxed_in": "r²SCAN", "starting_structure": "a calculated one, made by putting other elements into a structure from the Materials Project or the Crystallography Open Database and relaxing it with the learned potential PET-OMat"}, "ground_state": {"method": "r²SCAN", "program": "dft", "energy_above_hull_meV_per_atom": 20, "magnetic_order": "none"}, "notes_on_the_results": {"notes": ["ε∞ is 7.90 and ε₀ is 11.1, and 1/ε∞ − 1/ε₀, as a mean over directions, is 0.0362. The longitudinal polar modes that screen most lie between 11 and 52 meV. One mean stands for them only roughly.", "Electrons, at Γ: the conductivity mass is 0.16, and α uses ⟨√m⟩² = 0.16. Summed over the polar modes, α is 0.30, and with a mean phonon of 33 meV the length √(ħ/2mω) is 27.2 Å. The polaron is bound by 9.8 meV, and its mass is 0.16. Another valley at the zone-boundary point k = (0, 0.5, 0.5), 0.12 eV further from the gap, is left out.", "Holes, at the zone-boundary point k = (0, 0.5, 0): the conductivity mass is 0.30, and α uses ⟨√m⟩² = 0.45. Summed over the polar modes, α is 0.48, and with a mean phonon of 34 meV the length √(ħ/2mω) is 15.8 Å. The polaron is bound by 16.5 meV, and its mass is 0.35. With the band's anisotropy, the coupling is taken to add to the polaron's mass as α = 0.83 would in a round band. By direction and band, the masses run from about 0.11 to 3.7 or more, so one mass stands for them only roughly. At 0.27 Å⁻¹ from this edge the band is still within 0.02 eV of it, where even the heaviest fitted mass would put it 0.08 eV away. So the band is flatter along that way than the model takes it to be, or has another valley there, and these carriers' values are rough.", "With so narrow a calculated gap, ε∞ and a light band's mass can be far off, and the polarons' values with them."]}, "run_times": {"this_property": ["r²SCAN DFPT Γ-point phonons, permittivity and Born charges with their ground state (11 atoms, 100 k-points, further k-points of its own for the field's response): 2.2 min on 16 vCPUs (Intel Xeon).", "r²SCAN single point with band energies, 5 runs (11 atoms, 32 k-points): from 7 s (bands at 12 k-points) to 41 s (bands at 56 k-points) on 4 vCPUs (AMD EPYC), summing to 95 s.", "Together these used 42 vCPU-minutes."]}}